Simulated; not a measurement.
{"formula": "C11H9F2N3O", "space_group": "P-1", "property": "relaxed structure and formation energy", "method": {"name": "r²SCAN+rVV10", "program": "dft", "known_error": "On molecular and organic crystals with hydrogen in our tests, none with a Hubbard U, it put 14 formation energies 0.1 eV per atom below their measured enthalpies, and made volumes 5% too small, on average. Its competing phases and elements may have used any of our builds. Put on one zero, their energies agreed within 0.13 meV per atom in nine of ten, but about one magnetic run in fifty ended in another state."}, "notes": ["The hull is built from a list of measured and predicted phases of these elements, in the same method. Most of those were relaxed by a learned potential and then loosely by DFT, which in a few left the potential's cell as it was.", "The formation energy leaves out zero-point energy, which matters with so much hydrogen.", "The cohesive energy is relative to free atoms, and not to free molecules.", "An organic compound can lie far above the hull and still keep, since its bonds change only over high barriers.", "The groups are judged by their atoms' distances, and leave out bonds to metals.", "A label such as C1 counts that element's sites, in the structure's order.", "The formation energy is relative to graphite, H₂ molecules, O₂ molecules, N₂ molecules and F₂ molecules.", "Our list of phases has no other structure of this formula, so none was compared.", "In a crystal of molecules, the gap in r²SCAN+rVV10 was typically 35 to 45% narrower than by G₀W₀ in our tests."], "values": {"formation_energy_eV_per_atom": -0.226, "energy_above_hull_meV_per_atom": 327, "cohesive_energy_eV_per_atom": 5.03, "band_gap_eV": 3.52, "gap_is_direct": false, "least_direct_gap_eV": 3.53, "density_g_per_cm3": 1.59, "volume_Å3_per_atom": 9.55, "magnetic_order": "none", "covalent_groups_of_non_metals_per_formula_unit": {"C11H9F2N3O": 1}, "dimensions_of_bonding": 0, "is_polar": false, "nearest_neighbours_Å": {"C–H": 1.08, "C–O": 1.22, "C–N": 1.32, "C–F": 1.35, "C–C": 1.38}, "neighbours": {"C1": "1 O at 1.22 Å and 2 C at 1.49 and 1.50 Å", "C2": "3 C (2 at 1.40 and 1 at 1.49 Å)", "C3 and C6": "1 F at 1.35 Å and 2 C at 1.38 to 1.40 Å", "C4": "2 H at 1.09 Å (109° apart), 1 N at 1.45 Å and 1 C at 1.52 Å (N–C–C 111°)", "C5, C8 and C9": "1 H at 1.08 Å and 2 C at 1.38 to 1.40 Å (C–C–C 117 to 122°)", "C7": "2 H at 1.09 Å (106° apart) and 2 C at 1.50 and 1.52 Å (C–C–C 111°)", "C10 and C11": "1 H at 1.08 Å and 2 N at 1.32 to 1.36 Å (N–C–N 110 to 114°)", "H1, H2, H3, H4, H5, H6, H7, H8 and H9": "1 C at 1.08 to 1.09 Å", "O": "1 C at 1.22 Å", "N1": "2 C at 1.34 and 1.45 Å and 1 N at 1.35 Å", "N2": "1 C at 1.32 Å and 1 N at 1.35 Å (C–N–N 103°)", "N3": "2 C at 1.33 and 1.36 Å (103° apart)", "F1 and F2": "1 C at 1.35 Å"}, "lowest_mixture_of_other_formulas": [{"formula": "NH4F", "space_group": "P-43m", "share_of_atoms": 0.462, "formation_energy_eV_per_atom": -0.962, "structure_is_from": "our own calculations"}, {"formula": "C", "share_of_atoms": 0.385}, {"formula": "C3H3O3N3", "space_group": "C2/c", "share_of_atoms": 0.154, "formation_energy_eV_per_atom": -0.711, "structure_is_from": "the Materials Project"}], "energy_above_that_mixture_meV_per_atom": 327}, "structure": {"cell": {"a": 6.777, "b": 7.336, "c": 11.017, "alpha": 103.58, "beta": 89.84, "gamma": 110.63}, "sites": [["C", "2i", 0.0449, 0.2012, 0.2367], ["C", "2i", 0.0463, 0.2357, 0.1089], ["C", "2i", 0.0734, 0.2912, 0.868], ["C", "2i", 0.0943, 0.8092, 0.5551], ["C", "2i", 0.1195, 0.7431, 0.0816], ["C", "2i", 0.1276, 0.7687, 0.9613], ["C", "2i", 0.1354, 0.7895, 0.6857], ["C", "2i", 0.236, 0.2689, 0.0512], ["C", "2i", 0.253, 0.2976, 0.9314], ["C", "2i", 0.342, 0.8672, 0.3862], ["C", "2i", 0.4557, 0.6352, 0.3854], ["H", "2i", 0.0617, 0.298, 0.4866], ["H", "2i", 0.1014, 0.9612, 0.5588], ["H", "2i", 0.1584, 0.6481, 0.682], ["H", "2i", 0.258, 0.7497, 0.1339], ["H", "2i", 0.2818, 0.9097, 0.732], ["H", "2i", 0.3081, 0.9923, 0.3679], ["H", "2i", 0.371, 0.2702, 0.1042], ["H", "2i", 0.3981, 0.3206, 0.8853], ["H", "2i", 0.4589, 0.4662, 0.6371], ["O", "2i", 0.1927, 0.1682, 0.2779], ["N", "2i", 0.2542, 0.7743, 0.4745], ["N", "2i", 0.3252, 0.6237, 0.4754], ["N", "2i", 0.4712, 0.7827, 0.3271], ["F", "2i", 0.0873, 0.32, 0.7516], ["F", "2i", 0.3159, 0.802, 0.9128]], "relaxed_in": "r²SCAN+rVV10", "before_relaxation": {"source": "a measured one from the Crystallography Open Database", "space_group": "P-1", "cell": {"a": 6.939, "b": 7.743, "c": 10.939, "alpha": 100.69, "beta": 90.65, "gamma": 110.31}, "sites": [["C", "2i", 0.0369, 0.1947, 0.2459], ["C", "2i", 0.0432, 0.2292, 0.1153], ["C", "2i", 0.0804, 0.2941, 0.8758], ["C", "2i", 0.0934, 0.7963, 0.5437], ["C", "2i", 0.1052, 0.7334, 0.0757], ["C", "2i", 0.1186, 0.7651, 0.9563], ["C", "2i", 0.1329, 0.7846, 0.6768], ["C", "2i", 0.2269, 0.2551, 0.0585], ["C", "2i", 0.2476, 0.2884, 0.9392], ["C", "2i", 0.3502, 0.8603, 0.3832], ["C", "2i", 0.4513, 0.6396, 0.3855], ["H", "2i", 0.0391, 0.2977, 0.4904], ["H", "2i", 0.0876, 0.919, 0.5414], ["H", "2i", 0.1459, 0.6644, 0.6788], ["H", "2i", 0.2176, 0.7307, 0.1213], ["H", "2i", 0.2619, 0.8828, 0.7123], ["H", "2i", 0.3305, 0.966, 0.3653], ["H", "2i", 0.3393, 0.2497, 0.1027], ["H", "2i", 0.3719, 0.3064, 0.903], ["H", "2i", 0.4772, 0.4424, 0.6337], ["O", "2i", 0.1737, 0.154, 0.2883], ["N", "2i", 0.2534, 0.7665, 0.4671], ["N", "2i", 0.318, 0.6212, 0.4699], ["N", "2i", 0.4785, 0.7847, 0.3282], ["F", "2i", 0.0979, 0.3283, 0.7587], ["F", "2i", 0.3036, 0.7928, 0.9095]]}}, "measured": ["Measured at 294 K: a = 6.939 Å, b = 7.743 Å, c = 10.939 Å, α = 100.69°, β = 90.65° and γ = 110.31° (Wang et al., Acta Crystallographica E, 2006; COD 2210529). The relaxed volume is 8.1% smaller. In the measured cell, the relaxed fractional coordinates put every atom but H within 0.20 Å of its measured place, and every H within 0.33 Å. A measured place of H is often rough, above all where it was found with X-rays, which hardly see H and put it too near the atom that it is bonded to."], "notes_on_the_results": {"notes": ["DFT reaches this structure both by itself and after a learned potential has taken the relaxation's first steps. No distortion of lower symmetry was looked for, except any that an order of spins or orbitals brings, so the crystal may be unstable against one.", "Its volume ends 8% smaller than in the measured structure from which it began. The calculation leaves out thermal and zero-point expansion.", "The strongest bonds, judged by their lengths, form separate C₁₁H₉ON₃F₂ groups, and the shortest contact between those is H–O at 2.14 Å. Between atoms other than H it is C–F at 2.98 Å.", "The NH₄F in the mixture lies 11 meV per atom below a measured form, which is in space group P6_3mc (COD 2107259).", "No moments survive from a start with parallel spins.", "The band gap is indirect, from a point near k = (0.29, −0.3, 0.21) to a point near k = (−0.37, 0.41, 0.19). At their nearest, the two edges' k-points lie 0.27 Å⁻¹ apart. The least direct gap lies at a point near k = (0.35, −0.37, 0.17). Here k is in the reciprocal axes of the conventional cell."]}, "run_times": {"relaxation_and_ground_state": ["The learned potential PET-MAD, first guess at the structure, which DFT may not use (52 atoms): 47 s on 4 vCPUs (AMD EPYC).", "r²SCAN+rVV10 single point, 2 runs (52 atoms, spin-polarised): 13 s (24 k-points) and 14 s (18 k-points) on 16 vCPUs (AMD EPYC).", "r²SCAN+rVV10 relaxation, 5 runs (52 atoms): from 8 s (18 k-points, 2 steps) to 31 s (18 k-points, 17 steps) on 16 vCPUs (AMD EPYC), summing to 1.9 min.", "r²SCAN+rVV10 single point with band energies, 2 runs (52 atoms, 18 k-points): 10 s (bands at 39 k-points) and 25 s (bands at 111 k-points) on 16 vCPUs (AMD EPYC).", "Together these used 50 vCPU-minutes."]}}